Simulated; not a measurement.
{"formula": "Cs4FeSe4", "space_group": "P4_2/nmc", "property": "effective masses", "method": {"name": "r²SCAN+rVV10 without spin–orbit coupling or phonons, as the bare bands' conductivity masses, averaged over each edge's carriers at 300 K", "program": "The DFT code and BoltzTraP2 26.3.1"}, "notes": ["A carrier's mass is the harmonic mean over directions.", "The distance to the next band is the least at one k-point, among the states within 0.1 eV of the edge.", "A density-of-states mass is that of one band with both spins which would hold as many carriers.", "Spin–orbit coupling splits a degenerate valence top, and can make the holes' density-of-states mass lighter.", "The moments are held in their order, which a real crystal may have lost at 300 K. Another order, even of nearly the same energy, can halve or double a heavy mass.", "The remaining notes are on the crystal's structure and ground state.", "r²SCAN+rVV10 can choose the wrong magnetic order, or give one to a crystal that really has none."], "caution": "Some of these results are doubtful; see the notes after them.", "structure": {"origin_choice": 2, "cell": {"a": 9.906, "c": 7.222}, "sites": [["Cs", "8g", 0.25, 0.0264, 0.5977], ["Fe", "2a", 0.75, 0.25, 0.75], ["Se", "8g", 0.25, 0.5456, 0.0891]], "relaxed_in": "r²SCAN+rVV10", "starting_structure": "a calculated one from the Alexandria database"}, "values": {"electron_mass_mₑ": 3.1, "electron_masses_by_direction_mₑ": {"in the ab plane": 4.7, "along c": 1.9}, "electron_density_of_states_mass_mₑ": 2.3, "effective_density_of_conduction_states_at_300_K_per_cm3": 8.5e+19, "conduction_bottom_at": "Z", "distance_to_the_next_conduction_band_of_its_spin_eV": 0.0, "distance_to_the_conduction_bottom_of_the_other_spin_eV": 1.2, "hole_mass_mₑ": 2.3, "hole_masses_by_direction_mₑ": {"in the ab plane": 1.7, "along c": 6.0}, "hole_density_of_states_mass_mₑ": 4.2, "effective_density_of_valence_states_at_300_K_per_cm3": 2.1e+20, "valence_top_at": "M", "distance_to_the_next_valence_band_of_its_spin_eV": 0.0, "distance_to_the_valence_top_of_the_other_spin_eV": 0.17}, "ground_state": {"method": "r²SCAN+rVV10", "program": "dft", "energy_above_hull_meV_per_atom": 77, "magnetic_order": "ferromagnetic"}, "notes_on_the_results": {"notes": ["Two bands of one spin meet at the conduction bottom, to within 5 meV.", "Two bands of one spin meet at the valence top, to within 5 meV.", "The gap of these bands, 0.10 eV, is well under HSE06's, 0.46, but HSE06 can overstate the gaps of such compounds, so either may be the nearer.", "The real crystal may be a metal, without these band edges.", "The remaining notes are on the crystal's structure and ground state.", "Calculated moments can open a gap as narrow as this crystal's in one that is really a metal, as r²SCAN's do in TaSe₂, though a real gap may also be wider."], "on_the_method": {"known_error": "We have no test on magnets or on bands as narrow as its electrons', whose masses depend strongly on the functional, and whose real carriers often hop as small polarons."}}, "run_times": {"this_property": ["r²SCAN+rVV10 single point with band energies, 7 runs (18 atoms, 64 k-points, spin-polarised): from 21 s (bands at 1 k-point) to 3.6 min (bands at 320 k-points) on 16 vCPUs (Intel Xeon), summing to 12 min.", "BoltzTraP2, band interpolation and Boltzmann transport (18 atoms, 15 bands, 446 irreducible k-points): 9 s on 4 vCPUs (AMD EPYC).", "Together these used 3.3 vCPU-hours."]}}